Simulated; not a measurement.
{"formula": "(O2)RhF6", "space_group": "P-1", "property": "magnetic moments under pressure", "method": {"name": "r²SCAN+rVV10, from cells of slightly less and more volume with the shape and atoms relaxed, at 0 K", "program": "dft", "known_error": "In our tests of r²SCAN on three strongly magnetic metals, the net moment's fall with pressure was within 12% of the measured one in two of them, but three times too small in YFe₂, and in 29 crystals whose d ln m/d ln V was 1 or more, another meta-GGA found no magnetic order in half, and typically differed by a factor of two in the rest."}, "notes": ["Its molecules, chains or layers are only weakly bound to one another, so the modulus, and any slope per GPa, is rough.", "The remaining notes are on the crystal's structure and ground state.", "r²SCAN+rVV10 can give a metal moments that are too large, or that the real one lacks, and can choose the wrong order."], "caution": "The crystal's structure or ground state is in some doubt; see the notes after the results.", "values": {"log_moment_slope_with_log_volume": 0.19, "hydrostatic_bulk_modulus_GPa": 15.9}, "structure": {"cell": {"a": 4.801, "b": 4.832, "c": 5.178, "alpha": 91.05, "beta": 90.39, "gamma": 99.62}, "sites": [["Rh", "1a", 0, 0, 0], ["O", "2i", 0.576, 0.6064, 0.5174], ["F", "2i", 0.1126, 0.7147, 0.8101], ["F", "2i", 0.1284, 0.8571, 0.2973], ["F", "2i", 0.3486, 0.2211, 0.9569]], "relaxed_in": "r²SCAN+rVV10", "starting_structure": "a calculated one from the Materials Project"}, "ground_state": {"method": "r²SCAN+rVV10", "program": "dft", "energy_above_hull_meV_per_atom": 0, "magnetic_order": "ferrimagnetic"}, "notes_on_the_results": {"notes": ["With 2% less and more volume (steps of 0.02 in ln V), and the shape and atoms relaxed, in the same magnetic order, the pressure changes by +0.34 and −0.29 GPa, which is a bulk modulus of 15.9 GPa. Each 1% of volume changes a by 0.32%, b by 0.31% and c by 0.36%, and the angles too.", "The integral of the spin density's size, which is 0.49 μB per atom, changes by −0.40% when squeezed and by +0.37% when stretched, so d ln m/d ln V is 0.19. The net moment doesn't change.", "The remaining notes are on the crystal's structure and ground state.", "The crystal's relaxation moved far from the starting structure.", "The crystal's O₂ or O₃ groups have unpaired electrons, which r²SCAN+rVV10 spreads into a band. The superoxides of K, Rb and Cs are really insulators (Kováčik et al., 2012, arXiv:1206.1423), and this crystal may well be one too.", "The ground state leaves out spin–orbit coupling, which is strong on Rh, and can change or remove the moments, and with them the order and any gap."]}, "run_times": {"this_property": ["r²SCAN+rVV10 relaxation in a fixed cell, 11 runs (9 atoms, 720 k-points, spin-polarised): from 60 s (2 steps) to 4.3 min (5 steps) on 16 vCPUs (Intel Xeon), summing to 21 min."]}}